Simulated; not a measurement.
{"series": "A molecule parts over two of the surface's atoms (the etchant: HX; the proton's relay: none; the surface: bare ZrN(100); the earlier steps: 2 × HX on one N; the atoms to which its halves are drawn: Zr and NH₂)", "what_changes": "the halogen X", "about": "These values are gathered from the members' own records, and the series may have further members that aren't given here. A pair of members is compared in the methods that have both. The methods disagree on it if two put it in opposite orders, each by more than any stated margin, and it's otherwise too close to tell if one is within that margin. Signs are counted likewise. A percentage is null where the mean size is within the margin. Agreement between methods doesn't show that they're right.", "quantities": [{"quantity": "the barrier from the lowest earlier minimum on the surface to the saddle, in eV", "methods_and_checks": ["Plane-wave PAW DFT on slabs in the DFT code, with no zero-point terms. A learned potential proposed the structures, r²SCAN+rVV10 converged them, and any other method is a single point on those. This sort of step hasn't been checked against measurements. Where 17 saddles from the same search were set against experiments, mostly for small molecules on silicon and metals, r²SCAN+rVV10's energy from the gas was off by 0.38 eV on average (70% of their mean size), and too low in 16. In a related check of 14 measured bonds of H, O, Cl and I atoms to metals, r²SCAN+rVV10 overbound by a mean 12% (28% in the four with a halogen), where RPBE erred by 5%. RPBE has no dispersion term, so can put a state that dispersion binds, as it does a large adsorbed molecule, far too high. The methods' agreement is therefore also counted without it."], "members": [{"member": "F", "note": "Its own record lists a doubt. It counts from an adsorbed form off the path, and 0.37 eV of it in r²SCAN+rVV10 is only the rise from there to the path's start.", "r²SCAN+rVV10": 0.72, "rev-vdW-DF2": 0.67, "RPBE": 0.64}, {"member": "Cl", "note": "Its own record lists a doubt. Its path starts after some of the surface's atoms have changed their bonds, whose barrier wasn't calculated.", "r²SCAN+rVV10": 0.41, "rev-vdW-DF2": 0.38, "RPBE": 0.37}, {"member": "Br", "note": "No path was found."}], "agreement": {"margin": 0.03, "all methods but RPBE": {"on_each_member's_sign": {"agree": 2, "disagree": 0}, "on_each_pair's_order": {"agree": 1, "disagree": 0}}, "all methods": {"on_each_member's_sign": {"agree": 2, "disagree": 0}, "on_each_pair's_order": {"agree": 1, "disagree": 0}}, "rev-vdW-DF2 against r²SCAN+rVV10": {"on_each_member's_sign": {"agree": 2, "disagree": 0}, "on_each_pair's_order": {"agree": 1, "disagree": 0}, "mean_difference": -0.04, "mean_absolute_difference_as_percent_of_the_mean_size": 7.1, "mean_absolute_difference_in_changes_between_members_as_percent_of_their_mean_size": 6.5}, "RPBE against r²SCAN+rVV10": {"on_each_member's_sign": {"agree": 2, "disagree": 0}, "on_each_pair's_order": {"agree": 1, "disagree": 0}, "mean_difference": -0.06, "mean_absolute_difference_as_percent_of_the_mean_size": 10.6, "mean_absolute_difference_in_changes_between_members_as_percent_of_their_mean_size": 12.9}}}, {"quantity": "the largest rise on the whole way from the reactants to the products, any desorption included, in eV", "methods_and_checks": ["Plane-wave PAW DFT on slabs in the DFT code, with no zero-point terms. A learned potential proposed the structures, r²SCAN+rVV10 converged them, and any other method is a single point on those. This sort of step hasn't been checked against measurements. Where 17 saddles from the same search were set against experiments, mostly for small molecules on silicon and metals, r²SCAN+rVV10's energy from the gas was off by 0.38 eV on average (70% of their mean size), and too low in 16. In a related check of 14 measured bonds of H, O, Cl and I atoms to metals, r²SCAN+rVV10 overbound by a mean 12% (28% in the four with a halogen), where RPBE erred by 5%. RPBE has no dispersion term, so can put a state that dispersion binds, as it does a large adsorbed molecule, far too high. The methods' agreement is therefore also counted without it."], "members": [{"member": "F", "note": "Its own record lists a doubt. In r²SCAN+rVV10 its surface after the step lies 0.43 eV above the lowest product found, so a better way to the gas may need up to that much less.", "r²SCAN+rVV10": 1.74, "rev-vdW-DF2": 1.62, "RPBE": 1.05}, {"member": "Cl", "note": "Its own record lists a doubt. Its path starts after some of the surface's atoms have changed their bonds, whose barrier wasn't calculated. In r²SCAN+rVV10 its surface after the step lies 0.24 eV above the lowest product found, so a better way to the gas may need up to that much less.", "r²SCAN+rVV10": 1.54, "rev-vdW-DF2": 1.4, "RPBE": 0.96}, {"member": "Br", "note": "No path was found."}], "agreement": {"margin": 0.03, "all methods but RPBE": {"on_each_member's_sign": {"agree": 2, "disagree": 0}, "on_each_pair's_order": {"agree": 1, "disagree": 0}}, "all methods": {"on_each_member's_sign": {"agree": 2, "disagree": 0}, "on_each_pair's_order": {"agree": 1, "disagree": 0}}, "rev-vdW-DF2 against r²SCAN+rVV10": {"on_each_member's_sign": {"agree": 2, "disagree": 0}, "on_each_pair's_order": {"agree": 1, "disagree": 0}, "mean_difference": -0.13, "mean_absolute_difference_as_percent_of_the_mean_size": 7.9, "mean_absolute_difference_in_changes_between_members_as_percent_of_their_mean_size": 10.0}, "RPBE against r²SCAN+rVV10": {"on_each_member's_sign": {"agree": 2, "disagree": 0}, "on_each_pair's_order": {"agree": 1, "disagree": 0}, "mean_difference": -0.635, "mean_absolute_difference_as_percent_of_the_mean_size": 38.7, "mean_absolute_difference_in_changes_between_members_as_percent_of_their_mean_size": 55.0}}}, {"quantity": "the saddle's energy from the gas, in eV", "methods_and_checks": ["Plane-wave PAW DFT on slabs in the DFT code, with no zero-point terms. A learned potential proposed the structures, r²SCAN+rVV10 converged them, and any other method is a single point on those. This sort of step hasn't been checked against measurements. Where 17 saddles from the same search were set against experiments, mostly for small molecules on silicon and metals, r²SCAN+rVV10's energy from the gas was off by 0.38 eV on average (70% of their mean size), and too low in 16. In a related check of 14 measured bonds of H, O, Cl and I atoms to metals, r²SCAN+rVV10 overbound by a mean 12% (28% in the four with a halogen), where RPBE erred by 5%. RPBE has no dispersion term, so can put a state that dispersion binds, as it does a large adsorbed molecule, far too high. The methods' agreement is therefore also counted without it."], "members": [{"member": "F", "note": "Its own record lists a doubt. ", "r²SCAN+rVV10": -0.6, "rev-vdW-DF2": -0.47, "RPBE": -0.11}, {"member": "Cl", "note": "Its own record lists a doubt. Its path starts after some of the surface's atoms have changed their bonds, whose barrier wasn't calculated. ", "r²SCAN+rVV10": -0.48, "rev-vdW-DF2": -0.41, "RPBE": -0.03}, {"member": "Br", "note": "No path was found."}], "agreement": {"margin": 0.03, "all methods but RPBE": {"on_each_member's_sign": {"agree": 2, "disagree": 0}, "on_each_pair's_order": {"agree": 1, "disagree": 0}}, "all methods": {"on_each_member's_sign": {"agree": 1, "disagree": 0, "too_close_to_tell": 1}, "on_each_pair's_order": {"agree": 1, "disagree": 0}}, "rev-vdW-DF2 against r²SCAN+rVV10": {"on_each_member's_sign": {"agree": 2, "disagree": 0}, "on_each_pair's_order": {"agree": 1, "disagree": 0}, "mean_difference": 0.1, "mean_absolute_difference_as_percent_of_the_mean_size": 18.5, "mean_absolute_difference_in_changes_between_members_as_percent_of_their_mean_size": 50.0}, "RPBE against r²SCAN+rVV10": {"on_each_member's_sign": {"agree": 1, "disagree": 0, "too_close_to_tell": 1}, "on_each_pair's_order": {"agree": 1, "disagree": 0}, "mean_difference": 0.47, "mean_absolute_difference_as_percent_of_the_mean_size": 87.0, "mean_absolute_difference_in_changes_between_members_as_percent_of_their_mean_size": 33.3}}}, {"quantity": "the adsorption energy, in eV", "methods_and_checks": ["Plane-wave PAW DFT on slabs in the DFT code, with no zero-point terms. A learned potential proposed the structures, r²SCAN+rVV10 converged them, and any other method is a single point on those. This sort of step hasn't been checked against measurements. Where 17 saddles from the same search were set against experiments, mostly for small molecules on silicon and metals, r²SCAN+rVV10's energy from the gas was off by 0.38 eV on average (70% of their mean size), and too low in 16. In a related check of 14 measured bonds of H, O, Cl and I atoms to metals, r²SCAN+rVV10 overbound by a mean 12% (28% in the four with a halogen), where RPBE erred by 5%. RPBE has no dispersion term, so can put a state that dispersion binds, as it does a large adsorbed molecule, far too high. The methods' agreement is therefore also counted without it."], "members": [{"member": "F", "note": "Its own record lists a doubt. ", "r²SCAN+rVV10": -1.32, "rev-vdW-DF2": -1.14, "RPBE": -0.75}, {"member": "Cl", "note": "Its own record lists a doubt. Its path starts after some of the surface's atoms have changed their bonds, whose barrier wasn't calculated. ", "rev-vdW-DF2": -0.79, "RPBE": -0.4}]}, {"quantity": "the reaction energy, in eV", "methods_and_checks": ["Plane-wave PAW DFT on slabs in the DFT code, with no zero-point terms. A learned potential proposed the structures, r²SCAN+rVV10 converged them, and any other method is a single point on those. This sort of step hasn't been checked against measurements. Where 17 saddles from the same search were set against experiments, mostly for small molecules on silicon and metals, r²SCAN+rVV10's energy from the gas was off by 0.38 eV on average (70% of their mean size), and too low in 16. In a related check of 14 measured bonds of H, O, Cl and I atoms to metals, r²SCAN+rVV10 overbound by a mean 12% (28% in the four with a halogen), where RPBE erred by 5%. RPBE has no dispersion term, so can put a state that dispersion binds, as it does a large adsorbed molecule, far too high. The methods' agreement is therefore also counted without it."], "members": [{"member": "F", "note": "Its own record lists a doubt. It's to the lowest product found, which is at another bond or site than the path. The path's own is -0.43 eV in r²SCAN+rVV10, from a higher form of the surface. The lowest product also has Zr80–F107 and Zr84–F105 formed, compared with the higher form of the surface. This value counts from a form of the surface 0.11 eV below the prepared one in r²SCAN+rVV10. ", "r²SCAN+rVV10": -0.75, "rev-vdW-DF2": -0.68, "RPBE": -0.85}, {"member": "Cl", "note": "Its own record lists a doubt. Its path starts after some of the surface's atoms have changed their bonds, whose barrier wasn't calculated. It's to the lowest product found. The path's own is -0.88 eV in r²SCAN+rVV10, from a higher form of the surface. The lowest product also has Zr89–Cl107 formed, and Zr79–Cl107 and Zr83–Cl107 parted, compared with the higher form of the surface. This value counts from a form of the surface 0.14 eV below the prepared one in r²SCAN+rVV10. ", "r²SCAN+rVV10": -0.98, "rev-vdW-DF2": -0.92, "RPBE": -1.1}, {"member": "Br", "note": "Its own record lists a doubt. It's to the lowest product found. The first search's product gives -1.47 eV in r²SCAN+rVV10, from a higher form of the surface. The lowest product also has Zr82–Br105 and Zr89–Br107 formed, and Zr79–Br107 and Zr83–Br105 parted, compared with the higher form of the surface. This value counts from a form of the surface 0.31 eV below the prepared one in r²SCAN+rVV10. ", "r²SCAN+rVV10": -1.25, "rev-vdW-DF2": -1.16, "RPBE": -1.29}], "agreement": {"margin": 0.03, "all methods but RPBE": {"on_each_member's_sign": {"agree": 3, "disagree": 0}, "on_each_pair's_order": {"agree": 3, "disagree": 0}}, "all methods": {"on_each_member's_sign": {"agree": 3, "disagree": 0}, "on_each_pair's_order": {"agree": 3, "disagree": 0}}, "rev-vdW-DF2 against r²SCAN+rVV10": {"on_each_member's_sign": {"agree": 3, "disagree": 0}, "on_each_pair's_order": {"agree": 3, "disagree": 0}, "mean_difference": 0.0733, "mean_absolute_difference_as_percent_of_the_mean_size": 7.4, "mean_absolute_difference_in_changes_between_members_as_percent_of_their_mean_size": 6.0}, "RPBE against r²SCAN+rVV10": {"on_each_member's_sign": {"agree": 3, "disagree": 0}, "on_each_pair's_order": {"agree": 3, "disagree": 0}, "mean_difference": -0.0867, "mean_absolute_difference_as_percent_of_the_mean_size": 8.7, "mean_absolute_difference_in_changes_between_members_as_percent_of_their_mean_size": 16.0}}}]}